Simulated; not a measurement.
{"formula": "Ca2MgBiN", "space_group": "P4/mmm", "property": "band gap", "method": {"name": "HSE06, without phonons or spin–orbit coupling, but for the values that name the coupling", "program": "dft", "known_error": "In our tests HSE06 closed several narrow gaps, of up to 0.3 eV, and an optical one of 0.75 eV. A zero can also be false where the real crystal has a lower symmetry."}, "notes": ["The calculation keeps the crystal's symmetry, so it could miss a gap that needs orbitals or charges to order, or atoms to pair."], "caution": "The crystal's structure or ground state is in some doubt; see the notes after the results.", "structure": {"cell": {"a": 4.936, "c": 4.358}, "sites": [["Ca", "2e", 0, 0.5, 0.5], ["Mg", "1a", 0, 0, 0], ["Bi", "1c", 0.5, 0.5, 0], ["N", "1b", 0, 0, 0.5]], "relaxed_in": "r²SCAN", "starting_structure": "a calculated one from the Alexandria database"}, "values": {"band_gap_eV": 0.0, "band_gap_with_spin_orbit_eV": 0.0}, "ground_state": {"method": "r²SCAN", "program": "dft", "energy_above_hull_meV_per_atom": 43, "band_gap_eV": 0.0, "band_gap_with_spin_orbit_eV": 0.0, "magnetic_order": "none"}, "notes_on_the_results": {"notes": ["The valence and conduction bands overlap, by at least 0.26 eV.", "When HSE06 is made self-consistent with spin–orbit coupling, any gap is still under 0.05 eV.", "The remaining notes are on the crystal's structure and ground state.", "The ground state's bands, in r²SCAN, touch or overlap only slightly, and that functional can close a real gap."]}, "run_times": {"this_property": ["HSE06 single point with band energies (5 atoms, 128 k-points, bands at 4 k-points): 12 s on 16 vCPUs (AMD EPYC).", "HSE06+SOC single point with band energies (5 atoms, 128 k-points, bands at 4 k-points): 88 s on 16 vCPUs (AMD EPYC).", "Together these used 27 vCPU-minutes."]}}